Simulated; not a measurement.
{"formula": "Na2Ni3Cl8", "space_group": "R-3m", "property": "band gap", "method": {"name": "HSE06, without phonons or spin–orbit coupling", "program": "dft", "known_error": "In our tests on 44 magnetic insulators of 3d metals, HSE06 missed the measured gap, mostly an edge of absorption, by 0.7 eV on average, and was usually too wide."}, "notes": ["Whether the gap is direct is judged in the zone of the magnetic cell, which is twice as large as the crystal's primitive cell and folds its bands.", "Excitations within a partly filled d shell can absorb light far below this gap.", "The remaining notes are on the crystal's structure and ground state.", "r²SCAN+U can choose the wrong magnetic order, or give one to a crystal that really has none."], "caution": "The crystal's structure or ground state is in some doubt; see the notes after the results.", "values": {"band_gap_eV": 4.3, "gap_type": "indirect", "least_direct_gap_eV": 4.38, "sizes_of_the_largest_moments_within_atomic_spheres_μB": {"Ni": 1.7, "Cl": 0.13}}, "structure": {"cell": {"a": 7.116, "c": 19.34}, "sites": [["Na", "6c", 0, 0, 0.3402], ["Ni", "9d", 0.5, 0, 0.5], ["Cl", "6c", 0, 0, 0.0981], ["Cl", "18h", 0.1587, 0.8413, 0.2362]], "relaxed_in": "r²SCAN+U (U = 2.4 eV on Ni)", "starting_structure": "a calculated one, made by putting other elements into a structure from the Materials Project or the Crystallography Open Database and relaxing it with the learned potential PET-OMat"}, "ground_state": {"method": "r²SCAN+U", "program": "dft", "energy_above_hull_meV_per_atom": 20, "band_gap_eV": 3.27, "magnetic_order": "antiferromagnetic", "kind_of_order_is_decided_in_this_method": false}, "notes_on_the_results": {"notes": ["The remaining notes are on the crystal's structure and ground state.", "The magnetic order is undecided, since the lowest states are too close to rank with confidence.", "The gap depends on the order: in r²SCAN+U and on the same k-points, another state, with a net moment of 6.0 μB per formula unit, has a gap that is 0.08 eV narrower."]}, "run_times": {"this_property": ["HSE06 single point with band energies (26 atoms, 16 k-points, bands at 3 k-points, spin-polarised): 98 s on 16 vCPUs (Intel Xeon)."]}}